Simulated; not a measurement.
{"material": "ScRu on GaN(000-1)", "family": "contacts to nitride semiconductors", "design": {"semiconductor": "GaN", "face": "(000-1)", "contact": "ScRu"}, "name": "ScRu on GaN(000-1)", "semiconductor": "GaN", "semiconductor_face": "(000-1)", "contact": "ScRu", "contact_structure": "relaxed from COD 1523180", "contact_space_group": "Pm-3m", "spin": "none, so any magnetic order is left out", "terminating_element": null, "segregated_element": null, "method": "Periodic cells of alternating semiconductor and contact, each with two interfaces and its own orientation of the contact, which takes the strain. The learned potential PET-MAD chose each cell's endings and arrangement. Our DFT code then relaxed all but the semiconductor's middle in r²SCAN (PAW, 480 eV). A barrier joins r²SCAN's Fermi level to the bulk's HSE06 band edges through the electrostatic potential in that middle, with spin–orbit coupling in the valence edge. It is the named face's, and the interface energy is the mean of that face's and the opposite one's. The interface energy is against the bulk semiconductor and the strained contact, whose strain energy is the learned potential's, at the chemical potentials given, which are in the middle of any range that is left free, and against the pure element for any added atoms. That with no reservoir has each cell at the potentials that favour it least, of those that the two crystals allow. A relaxation has settled once its forces are under 0.12 eV/Å and the next step promises under 0.03 eV, or once they are under 0.35 eV/Å and two steps have gained under 0.03 eV.", "check_against_measurements": {"summary": "This method failed its comparison with measurements on such contacts. Against published electron barriers of 13 contacts on GaN and AlN, it was 1.16 eV off (root mean square), though studies of n-type and p-type layers differ by more than that among themselves. Within one study, the difference between two contacts was 1.00 eV off, which is worse than the 0.42 eV of predicting none. AlGaN₂, BN, most compounds and interface energies are unchecked. That comparison came before the search was made to favour stoichiometric faces, and a rerun of most of its cases was still worse than predicting none. The calculated gaps of GaN and AlN are 3.15 and 5.61 eV, against a measured 3.43 (Liu et al., MRS Proceedings) and 6.02 (Physical Review B 82, 075208, 2010). So these values are this method's, and aren't known to be a real contact's.", "properties": {}}, "notes": ["with one cell, the barrier is that of the arrangement found, and another search could give a different one", "on this polar face the barrier is rough, as the potential's slope in the semiconductor's middle is followed in a straight line to the face", "every interface is clean and at 0 K; the search lets the outer 3 to 4 Å of each crystal mix, which for a reactive metal can take up most or all of the contact, as that may be only 11 Å thick", "the search is short and can miss the lowest arrangement, and the barriers have no image lowering or band bending", "the k-mesh is shifted to leave out the zone's centre, so states at a band's very edge aren't sampled; a negative barrier means that the Fermi level lies in the band, and its size is rough", "VASP supplied the band edges' small steps from the k-mesh to the true extrema, and the spin–orbit shift", "in choosing the cells, any more or less N than a stoichiometric face has was priced at whichever end of the semiconductor's range of chemical potentials favours it least", "the search could add or remove outer atoms, so the element that meets the contact needn't be the one that usually ends this face"], "electron_barrier_eV": 0.74, "hole_barrier_eV": 2.41, "hse06_band_gap_eV": 3.15, "interface_energy_J_per_m2": 0.76, "interface_energy_with_no_reservoir_J_per_m2": 1.63, "values_are": "means over the cells", "cells_without_a_result": 0, "barrier_standard_error_eV": 0.27, "barrier_standard_error_is": "from the 0.27 eV by which such a contact's cells usually scatter", "chemical_potentials_against_the_elements_eV": {"Ga": -0.65, "N": -0.65, "Sc": -0.58, "Ru": -0.58}, "cells": [{"contact_face": "(111)", "contact_strains_percent": [-6.6, -6.6], "area_angstrom2": 61.6, "formula": "Ga56N60Ru22Sc29", "electron_barrier_eV": 0.74, "hole_barrier_eV": 2.41, "interface_energy_J_per_m2": 0.76, "rough_electron_barrier_at_the_opposite_face_eV": 0.49, "k_mesh": [4, 4, 1], "largest_force_eV_per_angstrom": 0.051, "relaxation_settled": true, "thickest_mixed_layer_angstrom": 0.0, "contact_atoms": 51, "contact_atoms_over_3.6_angstrom_from_the_semiconductors": 34, "structure_from_the_learned_potential": {"lattice_angstrom": [[6.377, 5.523, 0.0], [-7.971, 2.761, 0.0], [1.507, 1.333, 35.34]], "species": ["Ru", "Ru", "Ru", "Ru", "Sc", "Sc", "Sc", "Sc", "Ru", "Ru", "Sc", "N", "N", "N", "N", "Sc", "Sc", "Sc", "Ga", "Ga", "Ga", "N", "N", "N", "N", "N", "N", "N", "Ga", "Ga", "Ga", "Ga", "Ga", "Ga", "Ga", "Ga", "Ga", "Ga", "Ga", "N", "N", "N", "N", "N", "N", "N", "Ga", "Ga", "Ga", "Ga", "Ga", "Ga", "Ga", "N", "N", "N", "N", "N", "N", "N", "Ga", "Ga", "Ga", "Ga", "Ga", "Ga", "Ga", "N", "N", "N", "N", "N", "N", "N", "Ga", "Ga", "Ga", "Ga", "Ga", "Ga", "Ga", "N", "N", "N", "N", "N", "N", "N", "Ga", "Ga", "Ga", "Ga", "Ga", "Ga", "Ga", "N", "N", "N", "N", "N", "N", "N", "Ga", "Ga", "Ga", "Ga", "Ga", "Ga", "Ga", "N", "N", "N", "N", "N", "N", "N", "Ga", "Ga", "Ga", "Ga", "Ga", "Ga", "Ga", "N", "N", "N", "N", "N", "N", "N", "Sc", "Sc", "Sc", "Sc", "Sc", "Ru", "Ru", "Ru", "Ru", "Sc", "Sc", "Sc", "Sc", "Ru", "Ru", "Ru", "Ru", "Sc", "Sc", "Sc", "Sc", "Ru", "Ru", "Ru", "Ru", "Sc", "Sc", "Sc", "Sc", "Ru", "Ru", "Ru", "Ru", "Sc", "Sc", "Sc", "Sc"], "cartesian_positions_angstrom": [[-2.319, 6.472, -13.413], [-1.455, 2.328, -13.414], [-5.527, 3.648, -13.33], [1.627, 5.13, -13.289], [-3.127, 4.107, -12.639], [0.941, 2.75, -12.329], [4.15, 5.545, -12.536], [-0.048, 7.015, -11.989], [-3.816, 1.84, -11.529], [-0.849, 4.66, -11.508], [1.784, 4.912, -10.503], [-3.028, 3.827, -10.269], [0.239, 3.455, -10.154], [3.076, 3.282, -10.007], [1.116, 7.015, -10.054], [-1.487, 2.335, -10.479], [-2.936, 6.072, -10.505], [-5.133, 3.854, -10.336], [0.036, 3.663, -8.202], [3.168, 3.623, -8.095], [1.521, 6.567, -8.172], [-1.574, 2.694, -7.61], [-3.159, 5.534, -7.468], [-4.74, 2.852, -7.482], [1.566, 2.779, -7.392], [3.106, 5.511, -7.554], [0.016, 5.505, -7.507], [-0.029, -0.058, -7.373], [-3.102, 3.731, -8.142], [-1.529, 6.456, -8.215], [-1.599, 0.706, -8.309], [-6.441, 3.687, -7.548], [-4.731, 2.758, -5.451], [-3.175, 5.519, -5.509], [-1.578, 2.738, -5.579], [-0.004, 5.52, -5.54], [-0.053, -0.037, -5.416], [1.591, 2.817, -5.424], [3.17, 5.529, -5.561], [-6.375, 3.682, -4.917], [3.208, 3.698, -4.884], [-3.151, 3.677, -4.894], [-1.589, 6.417, -4.863], [-1.625, 0.925, -4.89], [-0.025, 3.687, -4.886], [1.587, 6.439, -4.898], [-6.377, 3.682, -2.917], [3.188, 3.682, -2.917], [-3.188, 3.682, -2.917], [-1.594, 6.443, -2.917], [-1.594, 0.92, -2.917], [0.0, 3.682, -2.917], [1.594, 6.443, -2.917], [-4.783, 2.761, -2.277], [-3.188, 5.522, -2.277], [-1.594, 2.761, -2.277], [0.0, 5.522, -2.277], [0.0, 0.0, -2.277], [1.594, 2.761, -2.277], [3.188, 5.522, -2.277], [-4.783, 2.761, -0.32], [-3.188, 5.522, -0.32], [-1.594, 2.761, -0.32], [0.0, 5.522, -0.32], [0.0, 0.0, -0.32], [1.594, 2.761, -0.32], [3.188, 5.522, -0.32], [-6.377, 3.682, 0.32], [3.188, 3.682, 0.32], [-3.188, 3.682, 0.32], [-1.594, 6.443, 0.32], [-1.594, 0.92, 0.32], [0.0, 3.682, 0.32], [1.594, 6.443, 0.32], [-6.377, 3.682, 2.277], [3.188, 3.682, 2.277], [-3.188, 3.682, 2.277], [-1.594, 6.443, 2.277], [-1.594, 0.92, 2.277], [0.0, 3.682, 2.277], [1.594, 6.443, 2.277], [-4.783, 2.761, 2.917], [-3.188, 5.522, 2.917], [-1.594, 2.761, 2.917], [0.0, 5.522, 2.917], [0.0, 0.0, 2.917], [1.594, 2.761, 2.917], [3.188, 5.522, 2.917], [-4.782, 2.764, 4.86], [-3.186, 5.524, 4.86], [-1.585, 2.767, 4.861], [-0.0, 5.516, 4.861], [0.001, 0.006, 4.86], [1.588, 2.77, 4.861], [3.187, 5.524, 4.859], [-6.376, 3.691, 5.507], [3.188, 3.68, 5.51], [-3.182, 3.681, 5.507], [-1.59, 6.448, 5.508], [-1.598, 0.925, 5.51], [0.0, 3.684, 5.549], [1.589, 6.442, 5.507], [-1.609, 0.941, 7.44], [-1.572, 6.452, 7.438], [3.18, 3.667, 7.44], [-3.169, 3.663, 7.438], [1.566, 6.442, 7.438], [-6.366, 3.714, 7.438], [0.0, 3.684, 7.511], [-0.005, 0.025, 8.068], [-3.17, 5.522, 8.065], [3.173, 5.513, 8.075], [-4.783, 2.764, 8.066], [-0.009, 5.537, 8.155], [-1.601, 2.75, 8.159], [1.61, 2.767, 8.16], [0.024, 0.12, 9.96], [-3.101, 5.454, 9.956], [3.08, 5.493, 9.968], [-4.777, 2.766, 9.985], [0.002, 5.542, 10.126], [-1.612, 2.756, 10.136], [1.611, 2.756, 10.135], [-1.594, 6.541, 10.767], [3.268, 3.643, 10.783], [-1.669, 0.876, 10.786], [-3.221, 3.678, 10.736], [-6.343, 3.662, 10.747], [1.594, 6.486, 10.752], [-0.001, 3.685, 10.707], [4.792, 4.596, 11.959], [-6.65, 2.348, 12.504], [2.847, 6.791, 12.564], [-4.16, 4.572, 12.524], [-0.013, 3.686, 12.817], [-0.823, 1.225, 13.663], [2.51, 4.174, 13.682], [-1.716, 5.592, 13.696], [-4.794, 2.748, 14.136], [1.521, 1.874, 14.877], [-2.33, 3.228, 14.886], [0.768, 5.895, 14.894], [4.774, 4.594, 14.95], [-0.795, 7.814, 15.825], [3.165, 6.44, 15.824], [-4.006, 5.036, 15.818], [-0.011, 3.666, 15.868], [-0.817, 1.356, 16.897], [-4.794, 2.748, 16.951], [2.395, 4.13, 16.89], [-1.616, 5.52, 16.895], [1.573, 1.837, 17.875], [-2.394, 3.209, 17.876], [4.769, 4.594, 17.893], [0.782, 5.96, 17.882], [3.171, 6.425, 18.885], [-0.816, 7.811, 18.88], [-0.003, 3.674, 18.909], [-3.997, 5.055, 18.875], [-0.809, 1.371, 19.942], [-4.807, 2.759, 19.895], [2.384, 4.134, 19.959], [-1.608, 5.504, 19.898], [0.828, 6.022, 20.942], [4.734, 4.595, 20.897], [-2.452, 3.158, 20.904], [1.628, 1.818, 20.893]]}, "structure_relaxed_in_r2scan": {"lattice_angstrom": [[6.377, 5.523, 0.0], [-7.971, 2.761, 0.0], [1.461, 1.318, 35.381]], "species": ["Ru", "Ru", "Ru", "Ru", "Sc", "Sc", "Sc", "Sc", "Ru", "Ru", "Sc", "N", "N", "N", "N", "Sc", "Sc", "Sc", "Ga", "Ga", "Ga", "N", "N", "N", "N", "N", "N", "N", "Ga", "Ga", "Ga", "Ga", "Ga", "Ga", "Ga", "Ga", "Ga", "Ga", "Ga", "N", "N", "N", "N", "N", "N", "N", "Ga", "Ga", "Ga", "Ga", "Ga", "Ga", "Ga", "N", "N", "N", "N", "N", "N", "N", "Ga", "Ga", "Ga", "Ga", "Ga", "Ga", "Ga", "N", "N", "N", "N", "N", "N", "N", "Ga", "Ga", "Ga", "Ga", "Ga", "Ga", "Ga", "N", "N", "N", "N", "N", "N", "N", "Ga", "Ga", "Ga", "Ga", "Ga", "Ga", "Ga", "N", "N", "N", "N", "N", "N", "N", "Ga", "Ga", "Ga", "Ga", "Ga", "Ga", "Ga", "N", "N", "N", "N", "N", "N", "N", "Ga", "Ga", "Ga", "Ga", "Ga", "Ga", "Ga", "N", "N", "N", "N", "N", "N", "N", "Sc", "Sc", "Sc", "Sc", "Sc", "Ru", "Ru", "Ru", "Ru", "Sc", "Sc", "Sc", "Sc", "Ru", "Ru", "Ru", "Ru", "Sc", "Sc", "Sc", "Sc", "Ru", "Ru", "Ru", "Ru", "Sc", "Sc", "Sc", "Sc", "Ru", "Ru", "Ru", "Ru", "Sc", "Sc", "Sc", "Sc"], "cartesian_positions_angstrom": [[-2.302, 6.485, -13.398], [-1.436, 2.34, -13.449], [-5.504, 3.672, -13.328], [1.648, 5.13, -13.309], [-3.098, 4.105, -12.646], [0.933, 2.772, -12.359], [4.162, 5.557, -12.593], [0.008, 7.009, -11.995], [-3.756, 1.833, -11.547], [-0.844, 4.688, -11.504], [1.782, 4.909, -10.497], [-3.036, 3.841, -10.259], [0.252, 3.458, -10.15], [3.092, 3.296, -9.979], [1.159, 7.033, -10.057], [-1.47, 2.35, -10.5], [-2.935, 6.085, -10.524], [-5.127, 3.877, -10.352], [0.043, 3.672, -8.201], [3.186, 3.626, -8.086], [1.532, 6.578, -8.181], [-1.571, 2.73, -7.579], [-3.17, 5.526, -7.434], [-4.741, 2.854, -7.46], [1.571, 2.778, -7.385], [3.118, 5.52, -7.539], [0.035, 5.512, -7.496], [-0.018, -0.064, -7.386], [-3.103, 3.747, -8.162], [-1.518, 6.432, -8.274], [-1.594, 0.742, -8.31], [-6.442, 3.688, -7.611], [-4.738, 2.766, -5.464], [-3.177, 5.516, -5.512], [-1.581, 2.746, -5.585], [-0.002, 5.522, -5.552], [-0.048, -0.04, -5.448], [1.588, 2.806, -5.436], [3.169, 5.531, -5.57], [-6.378, 3.68, -4.885], [3.202, 3.699, -4.868], [-3.156, 3.674, -4.87], [-1.588, 6.419, -4.85], [-1.62, 0.925, -4.883], [-0.022, 3.689, -4.871], [1.589, 6.446, -4.882], [-6.377, 3.682, -2.917], [3.188, 3.682, -2.917], [-3.188, 3.682, -2.917], [-1.594, 6.443, -2.917], [-1.594, 0.92, -2.917], [0.0, 3.682, -2.917], [1.594, 6.443, -2.917], [-4.783, 2.761, -2.277], [-3.188, 5.522, -2.277], [-1.594, 2.761, -2.277], [0.0, 5.522, -2.277], [0.0, 0.0, -2.277], [1.594, 2.761, -2.277], [3.188, 5.522, -2.277], [-4.783, 2.761, -0.32], [-3.188, 5.522, -0.32], [-1.594, 2.761, -0.32], [0.0, 5.522, -0.32], [0.0, 0.0, -0.32], [1.594, 2.761, -0.32], [3.188, 5.522, -0.32], [-6.377, 3.682, 0.32], [3.188, 3.682, 0.32], [-3.188, 3.682, 0.32], [-1.594, 6.443, 0.32], [-1.594, 0.92, 0.32], [0.0, 3.682, 0.32], [1.594, 6.443, 0.32], [-6.377, 3.682, 2.277], [3.188, 3.682, 2.277], [-3.188, 3.682, 2.277], [-1.594, 6.443, 2.277], [-1.594, 0.92, 2.277], [0.0, 3.682, 2.277], [1.594, 6.443, 2.277], [-4.783, 2.761, 2.917], [-3.188, 5.522, 2.917], [-1.594, 2.761, 2.917], [0.0, 5.522, 2.917], [0.0, 0.0, 2.917], [1.594, 2.761, 2.917], [3.188, 5.522, 2.917], [-4.782, 2.762, 4.87], [-3.186, 5.52, 4.872], [-1.586, 2.765, 4.872], [-0.001, 5.514, 4.872], [0.002, 0.004, 4.872], [1.587, 2.767, 4.872], [3.184, 5.522, 4.871], [-6.374, 3.69, 5.504], [3.188, 3.678, 5.502], [-3.183, 3.676, 5.504], [-1.59, 6.445, 5.501], [-1.599, 0.924, 5.501], [0.0, 3.682, 5.546], [1.588, 6.442, 5.504], [-1.609, 0.941, 7.448], [-1.571, 6.446, 7.45], [3.177, 3.662, 7.451], [-3.173, 3.656, 7.456], [1.565, 6.443, 7.456], [-6.362, 3.71, 7.456], [0.001, 3.681, 7.532], [-0.005, 0.022, 8.04], [-3.171, 5.517, 8.044], [3.174, 5.51, 8.051], [-4.782, 2.761, 8.078], [-0.007, 5.534, 8.154], [-1.599, 2.749, 8.157], [1.608, 2.763, 8.159], [0.017, 0.095, 9.95], [-3.118, 5.462, 9.953], [3.099, 5.493, 9.964], [-4.781, 2.761, 10.039], [0.001, 5.551, 10.161], [-1.617, 2.748, 10.167], [1.617, 2.745, 10.172], [-1.611, 6.552, 10.72], [3.286, 3.644, 10.746], [-1.674, 0.856, 10.747], [-3.218, 3.695, 10.733], [-6.373, 3.644, 10.736], [1.619, 6.466, 10.745], [-0.0, 3.684, 10.725], [4.793, 4.593, 11.986], [-6.703, 2.468, 12.62], [2.794, 6.718, 12.652], [-4.001, 4.55, 12.639], [-0.01, 3.712, 12.86], [-0.773, 1.244, 13.817], [2.49, 4.187, 13.855], [-1.682, 5.57, 13.875], [-4.773, 2.753, 14.196], [1.55, 1.896, 14.962], [-2.291, 3.183, 14.984], [0.748, 5.912, 14.991], [4.776, 4.596, 15.012], [-0.794, 7.825, 15.89], [3.169, 6.426, 15.891], [-3.974, 5.024, 15.864], [0.014, 3.669, 15.951], [-0.805, 1.345, 16.965], [-4.79, 2.743, 17.008], [2.405, 4.128, 16.952], [-1.615, 5.511, 16.942], [1.579, 1.835, 17.928], [-2.397, 3.194, 17.936], [4.765, 4.581, 17.951], [0.78, 5.958, 17.946], [3.167, 6.414, 18.95], [-0.823, 7.803, 18.925], [-0.005, 3.672, 18.968], [-4.0, 5.041, 18.911], [-0.814, 1.357, 19.968], [-4.813, 2.74, 19.915], [2.368, 4.125, 19.996], [-1.63, 5.498, 19.918], [0.783, 6.023, 20.983], [4.716, 4.571, 20.936], [-2.459, 3.159, 20.946], [1.618, 1.803, 20.899]]}}], "notes_on_the_results": {"notes": ["the search could add or remove atoms at the chemical potentials given, as if from a reservoir, and the interface energy includes what that gained; had the two crystals been their only source, with pure elements left over, the same cells would give 1.63 J/m², or less if those elements reacted in turn"]}, "run_times": ["structure search with the learned potential PET-MAD (167 atoms): 896 s on 16 vCPUs (AMD EPYC).", "r²SCAN relaxation in our DFT code (167 atoms): 563 s on 16 vCPUs (Intel Xeon).", "r²SCAN single point in our DFT code (167 atoms): 1,756 s on 16 vCPUs (Intel Xeon)."]}